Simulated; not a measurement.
{"formula": "K2Ti4O9", "space_group": "C2/m", "property": "lattice thermal conductivity", "of": {"temperature_K": 300}, "method": {"name": "the phonons' Boltzmann equation with three-phonon, four-phonon and isotope scattering, and wave-like tunnelling between branches, on forces from r²SCAN", "program": "The DFT code, phono3py 4.13 and FourPhonon 1.3, with our own scripts for the force constants", "known_error": "In our test of r²SCAN near 300 K on 44 crystals that are bonded in three dimensions, it lay typically 13% above single crystals' measured values and 50% above polycrystals', and one in ten was off by a factor of 2."}, "notes": ["The crystal is taken as perfectly ordered, and any mixing of its elements on one kind of site, as in a solid solution, would usually lower the conductivity, and greatly if their masses differ widely.", "The conductivity is a mean over directions, for the perfect lattice as it is at 0 K, whether or not that survives to this temperature.", "The force constants were fitted to the forces in 70 randomly displaced supercells, with Born charges found by perturbation theory with r²SCAN.", "The strongest bonds set the cubic forces' share, which says little of a loosely held atom.", "The carriers' medians are weighted by the heat that each mode carries, and that of the free path needn't be the product of the other two. These medians follow whichever modes still carry the heat, so more scattering can raise them.", "The carriers' speed along a direction is only its part that way, and the figures that name no direction are of the mean.", "Branches are counted from the lowest at each wavevector.", "The phonons' mesh has 198 wavevectors, and a listed mode's share of the heat is that of all its equivalent wavevectors together. The modes nearest Γ also stand for the longer waves that the mesh misses, so their shares, and those of the lowest frequencies, depend on the mesh.", "Tunnelling between branches is in the conductivity, and is left out of the shares of the heat and of the medians.", "An element's sites are numbered in the order in which the structure lists them.", "Wavevectors q are in the reciprocal axes of the conventional cell.", "The remaining notes are on the crystal's structure and ground state.", "In a wide-gap oxide of Ti, V, Nb, Ta, Mo or W, the gap in r²SCAN is typically 0 to 15% below the measured edge of absorption, by our tests."], "values": {"conductivity_W_per_m_K": 2.5, "conductivity_by_axis_W_per_m_K": {"a": 1.2, "b": 4.2, "c": 2.2}, "principal_conductivities_W_per_m_K": [1.1, 2.2, 4.2], "isotopically_pure_conductivity_W_per_m_K": 2.5, "conductivity_in_100_nm_grains_W_per_m_K": 2.2, "conductivity_by_axis_within_one_100_nm_grain_W_per_m_K": {"a": 0.98, "b": 3.9, "c": 2.0}, "frequency_below_which_heat_is_carried_in_100_nm_grains_cm-1": {"50%": 100, "90%": 413}, "percent_of_heat_by_the_lowest_three_branches_in_100_nm_grains": 37, "lattice_thermal_diffusivity_mm2_per_s": 1.1, "isochoric_heat_capacity_MJ_per_m3_K": 2.38, "heat_carriers": {"median_free_path_nm": 6.6, "median_speed_km_per_s": 2.7, "median_lifetime_ps": 2.7, "percent_of_heat_capacity_that_carries_half_the_heat": 1.7}, "heat_carriers_along_the_best_direction": {"median_speed_km_per_s": 2.3, "median_lifetime_ps": 1.8, "percent_of_heat_capacity_that_carries_half_the_heat": 2.8}, "heat_carriers_along_the_worst_direction": {"median_speed_km_per_s": 2.4, "median_lifetime_ps": 9.8, "percent_of_heat_capacity_that_carries_half_the_heat": 0.09}, "frequency_below_which_heat_is_carried_cm-1": {"50%": 83, "90%": 392}, "percent_of_heat_by_frequency_cm-1": {"0 to 100": 57, "100 to 200": 16, "200 to 300": 6, "300 to 400": 12, "400 to 500": 3, "500 to 600": 2, "over 600": 4}, "percent_of_heat_by_branch": {"1": 17, "2": 14, "3": 15, "4": 4, "5": 4, "6": 5, "7 to 90": 42}, "modes_that_carry_the_most_heat": [{"branch": 3, "at": "q = (1/3, 0, 0)", "equivalent_wavevectors": 2, "frequency_cm-1": 31, "speed_km_per_s": 4.8, "lifetime_ps": 23, "percent_of_heat": 3.7}, {"branch": 3, "at": "q = (0, 1/11, 0)", "equivalent_wavevectors": 2, "frequency_cm-1": 62, "speed_km_per_s": 6.9, "lifetime_ps": 7.4, "percent_of_heat": 3.7}, {"branch": 1, "at": "q = (0, 0, 1/3)", "equivalent_wavevectors": 2, "frequency_cm-1": 31, "speed_km_per_s": 3.9, "lifetime_ps": 18, "percent_of_heat": 3.4}, {"branch": 2, "at": "q = (1/3, 1/11, 0)", "equivalent_wavevectors": 4, "frequency_cm-1": 37, "speed_km_per_s": 3.6, "lifetime_ps": 13, "percent_of_heat": 3.0}, {"branch": 2, "at": "q = (0, 1/11, 0)", "equivalent_wavevectors": 2, "frequency_cm-1": 33, "speed_km_per_s": 3.9, "lifetime_ps": 16, "percent_of_heat": 2.5}, {"branch": 3, "at": "q = (1/3, 1/11, 0)", "equivalent_wavevectors": 4, "frequency_cm-1": 64, "speed_km_per_s": 5.4, "lifetime_ps": 3.9, "percent_of_heat": 1.9}, {"branch": 1, "at": "q = (1/3, 0, 0)", "equivalent_wavevectors": 2, "frequency_cm-1": 14, "speed_km_per_s": 3.0, "lifetime_ps": 29, "percent_of_heat": 1.9}, {"branch": 2, "at": "q = (0, 0, 1/3)", "equivalent_wavevectors": 2, "frequency_cm-1": 39, "speed_km_per_s": 3.8, "lifetime_ps": 9.7, "percent_of_heat": 1.7}], "heat_capacity_weighted_anharmonic_linewidth_percent_of_frequency": 2.9, "cubic_forces_at_classical_thermal_displacements_percent_of_harmonic": 15, "four_phonon_percent_of_heat_carrying_phonons_scattering": 10, "tunnelling_percent_of_conductivity": 24}, "structure": {"cell": {"a": 18.35, "b": 3.772, "c": 12.035, "beta": 106.77}, "sites": [["K", "4i", 0.0227, 0, 0.329], ["K", "4i", 0.0834, 0, 0.0826], ["Ti", "4i", 0.2537, 0, 0.834], ["Ti", "4i", 0.2971, 0, 0.6042], ["Ti", "4i", 0.3395, 0, 0.3767], ["Ti", "4i", 0.3788, 0, 0.1389], ["O", "4i", 0.1499, 0, 0.8562], ["O", "4i", 0.1913, 0, 0.6407], ["O", "4i", 0.23, 0, 0.4215], ["O", "4i", 0.2681, 0, 0.2007], ["O", "4i", 0.3175, 0, 0.9734], ["O", "4i", 0.3384, 0, 0.7579], ["O", "4i", 0.3783, 0, 0.5395], ["O", "4i", 0.417, 0, 0.318], ["O", "4i", 0.4678, 0, 0.12]], "relaxed_in": "r²SCAN", "starting_structure": "a calculated one from the Materials Project"}, "ground_state": {"method": "r²SCAN", "program": "dft", "energy_above_hull_meV_per_atom": 0, "magnetic_order": "none"}, "notes_on_the_results": {"notes": ["The direction of the lowest principal value lies 3° from the normal to b and c.", "The conductivity would be 9% higher without four-phonon scattering, and 1% lower in the relaxation-time approximation.", "Our own correction for the longest sound waves, which phono3py's mesh samples poorly, gives 10% of the conductivity.", "The grains' walls are taken to scatter every phonon. The conductivity in grains includes 0.62 W/(m K) of tunnelling, which was calculated again with the walls' scattering added to the modes' widths. The values by axis within one grain include tunnelling.", "Tunnelling isn't calculated again for the mean values without four-phonon scattering and with one isotope of each element, but is held at 0.62 W/(m K).", "By the fitted force constants, the lowest optical mode at Γ is 73 cm⁻¹, moving the atoms mostly along c, with 84% of its kinetic energy on K (79% on K1); and the lowest mode of the waves that double the cell, at the zone-boundary point q = (1, 0, 0), is 31 cm⁻¹, moving the atoms mostly along c, with 55% of its kinetic energy on Ti (15% on Ti2 and 14% on Ti1) and 39% on O. Under 40 cm⁻¹ the fit can be off by tens of cm⁻¹, and can hide a weak instability. A mode can be low because its atoms are heavy, so these shares needn't show which atom is held most loosely.", "A separate calculation of its harmonic spectrum, by frozen waves, found no imaginary mode at its own wavevectors."]}, "run_times": {"this_property": ["Drawing of randomly displaced supercells: 3 s on 4 vCPUs (AMD EPYC).", "r²SCAN single point, 74 runs: from 7 s (90 atoms, 4 k-points) to 32 s (150 atoms, 4 k-points) on 16 vCPUs (AMD EPYC), summing to 20 min.", "r²SCAN DFPT permittivity and Born charges with their ground state (30 atoms, 36 k-points, further k-points of its own for the field's response): 24 s on 16 vCPUs (AMD EPYC).", "phono3py and FourPhonon, phonon Boltzmann transport with three-phonon scattering and randomly sampled four-phonon processes, after a fit of force constants to given forces (30 atoms, 198 three-phonon q-points): 13 min on 16 vCPUs (Intel Xeon).", "Together these used 9.0 vCPU-hours."]}}